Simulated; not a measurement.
{"formula": "C26H34Cl2N6O4", "space_group": "P-1", "property": "spin–orbit splittings at the band edges", "method": {"name": "r²SCAN with spin–orbit coupling", "program": "dft", "known_error": "In our tests on 11 semiconductors with no atom heavier than tellurium, r²SCAN's split-off energies were typically 5% under the measured ones (in Carrier and Wei, arXiv:cond-mat/0403409), while its gaps are usually too narrow, and its spin splittings have had only one test against measurement (Sakano et al., arXiv:1205.3005)."}, "notes": ["The bands, and so the gap, were made self-consistent with spin–orbit coupling, with no atom moved.", "The crystal has an inversion, which with time reversal keeps every level twofold, so no band's spins are split.", "Coordinates of k are in the reciprocal axes of the conventional cell.", "The remaining notes are on the crystal's structure and ground state.", "In a crystal of molecules, the gap in r²SCAN+rVV10 was typically 35 to 45% narrower than by G₀W₀ in our tests."], "structure": {"cell": {"a": 7.461, "b": 9.657, "c": 10.201, "alpha": 69.79, "beta": 71.89, "gamma": 82.55}, "sites": [["C", "2i", 0.0236, 0.0336, 0.2283], ["C", "2i", 0.0308, 0.8839, 0.2679], ["C", "2i", 0.1261, 0.2764, 0.0435], ["C", "2i", 0.133, 0.1213, 0.0887], ["C", "2i", 0.1452, 0.8107, 0.1697], ["C", "2i", 0.1516, 0.6564, 0.2057], ["C", "2i", 0.2384, 0.3545, 0.9091], ["C", "2i", 0.2535, 0.0524, 0.9903], ["C", "2i", 0.2563, 0.8937, 0.0298], ["C", "2i", 0.2613, 0.593, 0.1046], ["C", "2i", 0.3589, 0.2763, 0.8219], ["C", "2i", 0.3638, 0.6853, 0.9685], ["C", "2i", 0.4544, 0.0047, 0.5758], ["H", "2i", 0.0509, 0.1834, 0.6258], ["H", "2i", 0.0644, 0.9095, 0.6984], ["H", "2i", 0.0317, 0.3315, 0.1161], ["H", "2i", 0.075, 0.2665, 0.3608], ["H", "2i", 0.0681, 0.5893, 0.3117], ["H", "2i", 0.2555, 0.3047, 0.3839], ["H", "2i", 0.2356, 0.474, 0.8684], ["H", "2i", 0.2679, 0.4744, 0.1294], ["H", "2i", 0.2977, 0.4751, 0.5019], ["H", "2i", 0.3163, 0.0692, 0.3425], ["H", "2i", 0.3227, 0.8834, 0.4283], ["H", "2i", 0.3544, 0.0979, 0.5738], ["H", "2i", 0.381, 0.9038, 0.6492], ["H", "2i", 0.4531, 0.335, 0.7168], ["H", "2i", 0.4506, 0.6384, 0.8859], ["H", "2i", 0.4776, 0.3822, 0.4509], ["H", "2i", 0.4756, 0.9549, 0.2615], ["O", "2i", 0.2103, 0.2454, 0.3397], ["O", "2i", 0.3402, 0.3864, 0.4746], ["N", "2i", 0.3661, 0.1307, 0.86], ["N", "2i", 0.3636, 0.8307, 0.9313], ["N", "2i", 0.402, 0.9749, 0.3603], ["Cl", "2i", 0.2231, 0.6658, 0.5845]], "relaxed_in": "r²SCAN+rVV10", "starting_structure": "a measured one from the Crystallography Open Database"}, "values": {"r²SCAN_gap_without_the_coupling_eV": 3.32, "r²SCAN_gap_with_the_coupling_eV": 3.32, "valence_top_at": "zone-boundary point k = (0.5, 0.5, 0)", "conduction_bottom_at": "zone-boundary point k = (0, 0.5, 0)", "valence_spin_splitting_meV": 0, "valence_spin_splitting_coefficient_α_eV_Å": 0, "conduction_spin_splitting_meV": 0, "conduction_spin_splitting_coefficient_α_eV_Å": 0}, "ground_state": {"method": "r²SCAN+rVV10", "program": "dft", "energy_above_hull_meV_per_atom": 140, "magnetic_order": "none"}, "notes_on_the_results": {"notes": ["Without the coupling, neither edge is a threefold level that lies clear of the other bands, so no split-off energy is given.", "The remaining notes are on the crystal's structure and ground state.", "Its volume ends 8% smaller than in the measured structure from which it began. The calculation leaves out thermal and zero-point expansion."]}, "run_times": {"this_property": ["r²SCAN single point, 2 runs (72 atoms): 13 s (18 k-points) and 18 s (72 k-points) on 16 vCPUs.", "r²SCAN single point with band energies, 2 runs (72 atoms, 18 k-points): 33 s (bands at 39 k-points) and 51 s (bands at 78 k-points) on 16 vCPUs (Intel Xeon).", "r²SCAN+SOC single point with band energies (72 atoms, 18 k-points, with a search for the band edges over many further k-points): 26 s on 16 vCPUs (AMD EPYC).", "Together these used 38 vCPU-minutes."]}}